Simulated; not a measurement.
{"formula": "NaAgSnI4", "space_group": "Imma", "property": "electric field gradients and quadrupole couplings", "method": {"name": "r²SCAN+rVV10", "program": "dft", "known_error": "In our tests on 74 crystals, 83 quadrupole couplings of various elements lay typically 10% from the measured ones, and within 25% four times in five, though small ones can be far off."}, "notes": ["The gradients are for atoms at rest. Vzz is the tensor's principal value of largest size. A coupling is the size of eQVzz/h, for the isotope's tabulated quadrupole moment Q (Stone, IAEA, INDC(NDS)-0833, 2021). A site's number counts its element's sites in the structure's order.", "Spin–orbit coupling is left out, which can move the gradients at and beside Sn and I. In our tests it moved some heavy elements' by next to nothing, and Bi's in Bi₂Se₃ by over half.", "The remaining notes are on the crystal's structure and ground state.", "r²SCAN+rVV10 puts Cu's and Ag's filled d levels too high, so such a compound's gap is typically 1 to 2 eV too narrow, and can close."], "caution": "Some of these results are doubtful; see the notes after them.", "values": {"sites": {"Na": {"Vzz_1e21_V_per_m2": 0.29, "asymmetry": 0.39, "isotope": "23Na", "quadrupole_coupling_size_MHz": 0.721, "highest_NQR_line_MHz": 0.369}, "Ag": {"Vzz_1e21_V_per_m2": -2.67, "asymmetry": 0.73}, "Sn": {"Vzz_1e21_V_per_m2": -3.08, "asymmetry": 0.35}, "I1": {"Vzz_1e21_V_per_m2": 23.8, "asymmetry": 0.74, "Vzz_axis": "at 26° to its shortest bond (to Ag)", "isotope": "127I", "quadrupole_coupling_size_MHz": 396, "highest_NQR_line_MHz": 109}, "I2": {"Vzz_1e21_V_per_m2": -20.3, "asymmetry": 0.89, "Vzz_axis": "at 70° to its shortest bond (to Ag)", "isotope": "127I", "quadrupole_coupling_size_MHz": 337, "highest_NQR_line_MHz": 90.9}}}, "structure": {"cell": {"a": 8.96, "b": 9.116, "c": 12.831}, "sites": [["Na", "4c", 0.25, 0.25, 0.25], ["Ag", "4e", 0, 0.25, 0.6403], ["Sn", "4a", 0, 0, 0], ["I", "8h", 0, 0.0106, 0.246], ["I", "8i", 0.2505, 0.25, 1.0004]], "relaxed_in": "r²SCAN+rVV10", "starting_structure": "a calculated one from the Alexandria database"}, "ground_state": {"method": "r²SCAN+rVV10", "program": "dft", "energy_above_hull_meV_per_atom": 26, "magnetic_order": "none"}, "notes_on_the_results": {"notes": ["By Löwdin's projections, I1's p orbital along the axis of Vzz holds 1.73 electrons, and the two across it 1.88 each on average; I2's p orbital along the axis of Vzz holds 1.89 electrons, and the two across it 1.73 each on average. These counts move charge from anions to cations, so they compare only between sites with like neighbours, and to about 0.03 electron. In our tests an imbalance of under 0.2 electron followed the gradient poorly.", "Where the asymmetry is near 1, Vzz's sign and axis say little."]}, "run_times": {"this_property": ["r²SCAN+rVV10 single point with electric field gradients (14 atoms, 72 k-points): 53 s on 4 vCPUs (Intel Xeon).", "r²SCAN+rVV10 single point (14 atoms, 72 k-points): 71 s on 4 vCPUs (Intel Xeon).", "Together these used 8.3 vCPU-minutes."]}}